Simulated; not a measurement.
{"formula": "Cs5NaBi2", "space_group": "P6_3/mmc", "property": "phonon spectrum", "method": {"name": "harmonic phonons by finite displacements in r²SCAN+rVV10", "program": "Our DFT code for the forces and phonopy 4.13 for the interpolation, with our own scripts for the force constants and sums", "known_error": "In our tests of r²SCAN, 11 of 136 crystals with a measured structure had an imaginary mode, and in 7 crystals whose lowest mode was at 20i to 73i cm⁻¹, VASP's lay within 9 cm⁻¹ of it."}, "notes": ["The force constants are from frozen waves at 4 distinct wavevectors, on a superlattice that is at least 13 Å across. The softest waves were calculated again with more k-points.", "The band gap in r²SCAN+rVV10 is too small for Born charges, so the LO–TO splitting is left out near Γ, and the top of each band of modes may be too low. So may the highest frequency, and any gap between the bands may be too wide or not be real.", "The zone's boundary is listed only where a wave doubles the cell.", "The dispersion's lines are in the reciprocal axes of the conventional cell, and run from Γ up to the wave that doubles the primitive cell. A point with * is interpolated, which is least sure for the lowest branches, and can make a real mode imaginary. Without the LO–TO splitting, its longitudinal modes may be too low at ζ = 0, and any interpolated point is less sure.", "A negative frequency is an imaginary one.", "The vibrations are calculated without spin–orbit coupling, which can shift them with such heavy atoms.", "The remaining notes are on the crystal's structure and ground state.", "Without spin–orbit coupling, the gap in r²SCAN+rVV10 of a compound of Pb, Bi or Po can be far wider than the real one, as it is in PbTe and Bi₂Te₃.", "With spin–orbit coupling a gap in r²SCAN+rVV10 is usually too narrow, so it needn't be nearer the real one than the gap without."], "caution": "Some of these results are doubtful; see the notes after them.", "values": {"has_imaginary_modes": true, "most_imaginary_frequency_cm-1": -11, "most_imaginary_at": "Γ", "highest_frequency_cm-1": 237, "optical_frequencies_at_gamma_cm-1": [-11, -7, -7, 12, 12, 12, 12, 18, 22, 23, 23, 23, 24, 24, 24, 25, 40, 42, 47, 47, 48, 48, 49, 49, 50, 50, 53, 55, 61, 68, 68, 68, 68, 69, 69, 69, 69, 71, 77, 102, 102, 102, 102, 235, 237], "frequencies_at_zone_boundary_cm-1": {"A": [-5, -5, -5, -5, 12, 12, 12, 12, 14, 14, 22, 22, 23, 23, 24, 24, 24, 24, 28, 28, 47, 47, 47, 47, 50, 50, 50, 50, 53, 53, 56, 56, 68, 68, 68, 68, 69, 69, 69, 69, 75, 75, 102, 102, 102, 102, 237, 237], "M": [-3, 5, 6, 7, 7, 11, 12, 15, 20, 24, 26, 28, 29, 30, 32, 33, 36, 36, 38, 38, 44, 44, 44, 46, 48, 50, 50, 51, 52, 54, 54, 56, 62, 63, 65, 66, 69, 70, 70, 70, 70, 73, 101, 101, 104, 104, 234, 235], "L": [5, 5, 6, 6, 11, 11, 16, 16, 21, 21, 25, 25, 29, 29, 33, 33, 36, 36, 38, 38, 44, 44, 46, 46, 48, 48, 51, 51, 53, 53, 55, 55, 63, 63, 65, 65, 69, 69, 70, 70, 72, 72, 101, 101, 104, 104, 235, 235]}, "dispersion_cm-1": {"(ζ, 0, 0)": {"ζ = 0": [-11, -7, -7, 0, 0, 0, 12, 12, 12, 12, 18, 22, 23, 23, 23, 24, 24, 24, 25, 40, 42, 47, 47, 48, 48, 49, 49, 50, 50, 53, 55, 61, 68, 68, 68, 68, 69, 69, 69, 69, 71, 77, 102, 102, 102, 102, 235, 237], "ζ = 1/24*": [-11, -6, -5, -2, 2, 5, 12, 12, 13, 13, 18, 21, 22, 22, 23, 24, 24, 26, 27, 40, 43, 47, 47, 47, 47, 49, 49, 50, 50, 53, 55, 60, 68, 68, 68, 68, 69, 69, 69, 69, 71, 77, 102, 102, 102, 102, 235, 237], "ζ = 1/4*": [-8, -3, 9, 12, 12, 13, 14, 14, 18, 18, 19, 22, 25, 28, 30, 31, 33, 35, 36, 36, 43, 43, 43, 44, 45, 47, 48, 49, 49, 53, 56, 58, 66, 68, 68, 68, 69, 69, 69, 70, 70, 75, 101, 102, 103, 103, 235, 236], "ζ = 1/2": [-3, 5, 6, 7, 7, 11, 12, 15, 20, 24, 26, 28, 29, 30, 32, 33, 36, 36, 38, 38, 44, 44, 44, 46, 48, 50, 50, 51, 52, 54, 54, 56, 62, 63, 65, 66, 69, 70, 70, 70, 70, 73, 101, 101, 104, 104, 234, 235]}, "(ζ, ζ, 0)": {"ζ = 0": [-11, -7, -7, 0, 0, 0, 12, 12, 12, 12, 18, 22, 23, 23, 23, 24, 24, 24, 25, 40, 42, 47, 47, 48, 48, 49, 49, 50, 50, 53, 55, 61, 68, 68, 68, 68, 69, 69, 69, 69, 71, 77, 102, 102, 102, 102, 235, 237], "ζ = 1/3*": [-12, -12, -12, -10, -1, 11, 19, 21, 24, 24, 32, 32, 34, 34, 34, 34, 37, 38, 39, 39, 40, 40, 47, 48, 48, 48, 49, 51, 52, 53, 55, 55, 63, 63, 63, 63, 68, 68, 69, 69, 72, 72, 99, 99, 105, 106, 234, 234], "ζ = 1/2": [-3, 5, 6, 7, 7, 11, 12, 15, 20, 24, 26, 28, 29, 30, 32, 33, 36, 36, 38, 38, 44, 44, 44, 46, 48, 50, 50, 51, 52, 54, 54, 56, 62, 63, 65, 66, 69, 70, 70, 70, 70, 73, 101, 101, 104, 104, 234, 235]}, "(0, 0, ζ)": {"ζ = 0": [-11, -7, -7, 0, 0, 0, 12, 12, 12, 12, 18, 22, 23, 23, 23, 24, 24, 24, 25, 40, 42, 47, 47, 48, 48, 49, 49, 50, 50, 53, 55, 61, 68, 68, 68, 68, 69, 69, 69, 69, 71, 77, 102, 102, 102, 102, 235, 237], "ζ = 1/4*": [-6, -6, -3, -3, 7, 12, 12, 12, 12, 13, 17, 22, 23, 23, 23, 24, 24, 24, 25, 34, 47, 47, 47, 47, 49, 49, 49, 50, 50, 53, 55, 59, 68, 68, 68, 68, 69, 69, 69, 69, 73, 77, 102, 102, 102, 102, 236, 237], "ζ = 1/2": [-5, -5, -5, -5, 12, 12, 12, 12, 14, 14, 22, 22, 23, 23, 24, 24, 24, 24, 28, 28, 47, 47, 47, 47, 50, 50, 50, 50, 53, 53, 56, 56, 68, 68, 68, 68, 69, 69, 69, 69, 75, 75, 102, 102, 102, 102, 237, 237]}}, "density_of_states": {"bin_width_cm-1": 20, "percent_of_modes": [16, 22, 25, 21, 1, 8, 0, 0, 0, 0, 0, 4], "percent_imaginary": 3.0}, "mean_frequency_cm-1": null, "zero_point_energy_meV_per_atom": null, "vibrational_entropy_J_per_K_mol_atoms": null, "isochoric_heat_capacity_J_per_K_mol_atoms": null}, "structure": {"cell": {"a": 6.72, "c": 22.592}, "sites": [["Cs", "2c", "1/3", "2/3", 0.25], ["Cs", "4e", 0, 0, 0.1267], ["Cs", "4f", "1/3", "2/3", 0.0538], ["Na", "2d", "1/3", "2/3", 0.75], ["Bi", "4f", "1/3", "2/3", 0.6188]], "relaxed_in": "r²SCAN+rVV10", "starting_structure": "a calculated one from the Alexandria database"}, "ground_state": {"method": "r²SCAN+rVV10", "program": "our DFT code", "energy_above_hull_meV_per_atom": 48, "magnetic_order": "none"}, "notes_on_the_results": {"notes": ["With so small a gap the electrons are smeared by 0.15 eV, as a metal's are, which can put some of them across it.", "There are imaginary modes at 3 of the 4 wavevectors that were calculated. The lowest calculated mode is 11i cm⁻¹ at Γ. It has 62% of its kinetic energy on Cs and 36% on Bi, and moves the atoms mostly along c. Cs moves furthest. So the crystal would probably distort at 0 K, unless zero-point motion prevents it. Heat can make such a structure stable, which harmonic phonons can't show.", "The sums over the modes don't count as values, since they need every mode to be real. With every imaginary mode, which is 3.0% of all, taken as a real one of the same size, the sums over the zone give a mean frequency of 54 cm⁻¹, a zero-point energy of 10.0 meV per atom, and at 298 K an entropy of 66.8 and a heat capacity of 24.7 J/(K·mol of atoms). The lowest gap in the spectrum runs from 77 to 99 cm⁻¹.", "The remaining notes are on the crystal's structure and ground state.", "Spin–orbit coupling takes the ground state's density of states at the Fermi level from 0.00 to 0.34 per eV per atom."]}, "run_times": {"this_property": ["Our DFT code, r²SCAN+rVV10 single point (16 atoms, 72 k-points): 19 s on 4 vCPUs (AMD EPYC).", "Our DFT code, r²SCAN+rVV10 single point, 61 runs: from 12 s (16 atoms, 256 k-points) to 9.5 min (32 atoms, 128 k-points) on 16 vCPUs, summing to 2.2 h.", "phonopy, phonon spectrum and thermal properties from given force constants (16 atoms): 1 s on 4 vCPUs (AMD EPYC).", "phonopy, phonon density of states from given force constants (16 atoms): 1 s on 4 vCPUs (AMD EPYC).", "phonopy, phonon dispersion from given force constants (16 atoms): 2 s on 4 vCPUs (AMD EPYC).", "Together these used 36 vCPU-hours."]}}